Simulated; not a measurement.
{"formula": "C4H10Hg2O6P2", "space_group": "P2_1/c", "property": "spin–orbit splittings at the band edges", "method": {"name": "r²SCAN with spin–orbit coupling", "program": "dft", "known_error": "In our tests on 11 semiconductors with no atom heavier than tellurium, r²SCAN's split-off energies were typically 5% under the measured ones (in Carrier and Wei, arXiv:cond-mat/0403409), while its gaps are usually too narrow, and its spin splittings have had only one test against measurement (Sakano et al., arXiv:1205.3005)."}, "notes": ["The bands, and so the gap, were made self-consistent with spin–orbit coupling, with no atom moved.", "The crystal has an inversion, which with time reversal keeps every level twofold, so no band's spins are split.", "Coordinates of k are in the reciprocal axes of the conventional cell.", "The remaining notes are on the crystal's structure and ground state.", "The gap in r²SCAN+rVV10 is typically 20 to 30% too narrow, by our tests."], "structure": {"cell": {"a": 9.354, "b": 7.751, "c": 6.833, "beta": 96.17}, "sites": [["Hg", "4e", 0.0552, 0.1429, 0.0522], ["H", "4e", 0.2108, 0.6501, 0.8139], ["H", "4e", 0.3566, 0.5902, 0.5199], ["H", "4e", 0.3764, 0.1304, 0.9755], ["H", "4e", 0.4664, 0.6532, 0.1996], ["H", "4e", 0.473, 0.0695, 0.6568], ["C", "4e", 0.4148, 0.5304, 0.2292], ["C", "4e", 0.4231, 0.0036, 0.9504], ["P", "4e", 0.2324, 0.5352, 0.115], ["O", "4e", 0.1565, 0.6936, 0.1822], ["O", "4e", 0.1653, 0.1349, 0.6691], ["O", "4e", 0.2404, 0.5394, 0.8857]], "relaxed_in": "r²SCAN+rVV10", "starting_structure": "a measured one from the Crystallography Open Database"}, "values": {"r²SCAN_gap_without_the_coupling_eV": 3.71, "r²SCAN_gap_with_the_coupling_eV": 3.72, "valence_top_at": "zone-boundary point k = (0, 0.5, 0.5)", "conduction_bottom_at": "Γ", "valence_spin_splitting_meV": 0, "valence_spin_splitting_coefficient_α_eV_Å": 0, "conduction_spin_splitting_meV": 0, "conduction_spin_splitting_coefficient_α_eV_Å": 0}, "ground_state": {"method": "r²SCAN+rVV10", "program": "dft", "energy_above_hull_meV_per_atom": 65, "magnetic_order": "none"}, "notes_on_the_results": {"notes": ["Without the coupling, neither edge is a threefold level that lies clear of the other bands, so no split-off energy is given."]}, "run_times": {"this_property": ["r²SCAN single point, 2 runs (48 atoms): 10 s (24 k-points) and 18 s (80 k-points) on 16 vCPUs (AMD EPYC).", "r²SCAN single point with band energies, 2 runs (48 atoms, 24 k-points): 15 s (bands at 32 k-points) and 19 s (bands at 70 k-points) on 16 vCPUs (AMD EPYC).", "r²SCAN+SOC single point with band energies (48 atoms, 24 k-points, with a search for the band edges over many further k-points): 31 s on 16 vCPUs (AMD EPYC).", "Together these used 25 vCPU-minutes."]}}